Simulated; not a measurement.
{"formula": "Ba2AuAl3", "space_group": "Fmmm", "property": "optical response and colour of a metal", "method": {"name": "r²SCAN", "program": "dft", "known_error": "In our tests on 21 metals, its reflectance near 633 nm missed the measured one by 4 percentage points in the median, but by 19 to 28 in copper, TiN and AuAl₂, and in an earlier test by 38 in VN."}, "notes": ["The spectrum is that of independent particles, without local fields or spin–orbit coupling. The free electrons' damping isn't calculated, but taken as 0.1 eV. The transitions between bands are smeared by 0.1 eV, and their lifetimes, which would smooth peaks and dips, are left out.", "A reflectance is a flat surface's at normal incidence, and the colour is that of its mirror reflection in daylight. They and ε are means over polarisations. The film is free-standing and has that mean ε, and the sunlight is AM1.5G. The sphere is far smaller than the wavelength, and a value for a range is a mean over photon energy. The dip is the lowest clear local minimum from 390 to 750 nm, and its place is only rough.", "The lowest plasmon is taken as the first energy at which ε₁ rises through zero with an ε₂ under 2, or under 5 if that zero is sharp. The strongest peak of energy loss can lie far higher. Over 8 eV ε₁ often grazes zero, so the plasmon can be many eV wide, and another zero could have counted. Its energy hasn't been tested against measurement."], "structure": {"cell": {"a": 9.064, "b": 10.347, "c": 15.589}, "sites": [["Ba", "8f", 0.25, 0.25, 0.25], ["Ba", "8h", 0, 0.2421, 0], ["Au", "8i", 0, 0, 0.1659], ["Al", "8i", 0, 0, 0.3308], ["Al", "16n", 0.2491, 0, 0.0849]], "relaxed_in": "r²SCAN", "starting_structure": "a calculated one from the Alexandria database"}, "values": {"unscreened_plasma_energy_of_free_electrons_eV": 3.69, "least_unscreened_plasma_energy_over_polarisations_eV": 1.86, "polarisation_of_plasmon_and_onset": "along a", "lowest_plasmon_eV": 9.29, "interband_onset_eV": null, "reflectance_percent": {"450 nm": 37, "550 nm": 40, "633 nm": 61, "650 nm": 63}, "permittivity_at_633_nm": {"ε1": -4.3, "ε2": 5.9}, "dip_in_reflectance": {"wavelength_nm": 460, "reflectance_percent": 36}, "interband_ε2": {"0.5 eV": 38, "0.75 eV": 27, "1 eV": 28, "1.25 eV": 23, "1.5 eV": 14, "2 eV": 5.7, "3 eV": 6.7, "5 eV": 6.0}, "plasmonic_quality_−ε1/ε2_at_633_nm": 0.72, "colour_CIELAB": {"L*": 72, "a*": 12, "b*": 9, "C*": 15}, "sunlight_absorbed_by_an_opaque_piece_percent": 44, "daylight_through_a_10_nm_film_percent": 54, "width_of_hyperbolic_range_eV": 0.0, "absorption_of_a_small_sphere_in_water_um2_per_um3": {"400 to 700 nm": 28, "700 to 1350 nm": 5.4}, "mean_interband_ε2_from_800_to_2500_nm": 25}, "ground_state": {"method": "r²SCAN", "program": "dft", "energy_above_hull_meV_per_atom": 100, "magnetic_order": "none"}, "notes_on_the_results": {"notes": ["The free electrons' plasma energy is 3.69 eV (4.4 along a, 1.9 along b and 4.3 along c). The plasmon is given for light polarised along a, where the crystal conducts best. With the transitions between bands, the lowest plasmon lies at 9.29 eV, where that polarisation's ε₁ rises through zero and ε₂, with the free electrons' part, is 0.78.", "Up to 8 eV, the mean ε₂ of the transitions between bands has a local peak of 7.1 at 2.6 eV. For light polarised along a, the ε₂ of the transitions between bands is already over 1 at 0.3 eV, the lowest energy that is looked at, so no onset is given. A clear window, in which it stays under 1 just above the plasmon, is looked for only where the plasmon lies under 5 eV.", "At 633 nm, by axis, ε is −7.5 + 4.9i along a, 3.0 + 8.7i along b and −8.4 + 4.2i along c. Depending on the polarisation, it reflects 71% along a, 35% along b and 76% along c, a contrast of 41 points.", "Between 0.5 and 5 eV, a small sphere of it in water absorbs with its most prominent peak at 2.16 eV, where its cross-section for each volume is 37 μm² per μm³ and ε is −4.1 + 4.4i for the polarisation that absorbs most. By 5 eV that cross-section has risen further, to 85. The sphere's plasmon needs ε₁ near −3.5 and a small ε₂.", "From 0.46 eV to 4.47 eV, ε₁ is negative for one polarisation and positive for another. But to count as hyperbolic it has to be larger in size than ε₂ in both, and no such range is 0.05 eV wide. Within that stretch it comes nearest at 3.32 eV, where ε is −2.4 + 6.4i along a, 6.0 + 7.6i along b and −3.5 + 5.9i along c."]}, "run_times": {"this_property": ["r²SCAN single point with independent-particle optics (12 atoms, 189 k-points, 168 bands, k·p interpolation between the k-points): 2.9 min on 4 vCPUs (AMD EPYC)."]}}